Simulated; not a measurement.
{"formula": "Ni4In2N", "space_group": "I4/mmm", "property": "Bader charges", "method": {"name": "r²SCAN, with Bader's analysis of the density", "program": "our DFT code", "known_error": "In our tests on over 100 crystals, our DFT code's and VASP's mean charges of an element differed by 0.01 e in the median, and by about 0.3 e at most, in perchlorates, where our DFT code's match a calculation with all the electrons."}, "notes": ["Sites are numbered by element in the order of the structure's list, and are given only where an element's atoms differ by 0.05 e or more.", "A Bader charge is not an oxidation state: in a salt it's usually smaller, and in an alloy it also counts how the atoms share the space.", "Our own script averages the atoms' charges, and gives any maximum of the density on a bond between two like atoms of a non-metal or metalloid to those atoms.", "Electrons between the atoms, as in an electride, count as an atom's unless the density has a maximum there."], "caution": "The crystal's structure or ground state is in some doubt; see the notes after the results.", "structure": {"cell": {"a": 3.755, "c": 13.329}, "sites": [["Ni", "4c", 0, 0.5, 0], ["Ni", "4e", 0, 0, 0.1372], ["In", "4e", 0, 0, 0.3343], ["N", "2a", 0, 0, 0]], "relaxed_in": "r²SCAN", "starting_structure": "a calculated one from the Alexandria database"}, "values": {"mean_charges_e": {"Ni": 0.1, "In": 0.42, "N": -1.22}, "charges_of_unlike_sites_e": {"Ni1": 0.29, "Ni2": -0.1}, "mean_basin_volumes_Å3": {"Ni": 12.3, "In": 18.6, "N": 7.6}}, "ground_state": {"method": "r²SCAN", "program": "our DFT code", "energy_above_hull_meV_per_atom": 103, "magnetic_order": "ferromagnetic", "kind_of_order_is_decided_in_this_method": false}, "notes_on_the_results": {"notes": ["The remaining notes are on the crystal's structure and ground state.", "The magnetic order is undecided, since the lowest states are too close to rank with confidence. DFT often gives a metal weak moments that the real one lacks, so this one's may not be real."]}, "run_times": {"this_property": ["Our DFT code, r²SCAN single point with Bader charges (7 atoms, 1,125 k-points, spin-polarised): 3.0 min on 4 vCPUs (Intel Xeon)."]}}